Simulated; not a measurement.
{"series": "infrared bands: on α-cristobalite SiO₂(101) with 4.9 single silanols per nm²: first HfCl₄ binds at O–H and loses Cl as HCl; then H₂O replaces the grafted group's Cl with OH, releasing HCl (three times); and in this step a precursor of Si binds at the grafted group's O–H and loses NMe₂ as HNMe₂", "what_changes": "the rest of the precursor", "about": "These values are gathered from the members' own records, and the series may have further members that aren't given here. A pair of members is compared in the methods that have both. The methods disagree on it if two put it in opposite orders, each by more than any stated margin, and it's otherwise too close to tell if one is within that margin. Signs are counted likewise. A percentage is null where the mean size is within the margin. Agreement between methods doesn't show that they're right.", "quantities": [{"quantity": "the harmonic wavenumber of the mean O–H stretch of OH on M, after the step, in cm⁻¹", "methods_and_checks": ["Plane-wave PAW DFT on slabs in VASP 6.6.1, with each method's force constants at its own minimum, for the atoms around the named group alone. In the quantity's name, M stands for an added group's central atom, A for one of the face's own atoms other than C, N, O or a chalcogen, and Hal for a halogen. A mean is over r²SCAN+rVV10's modes of that motion, by our code's assignment, whatever their phase or intensity, so neither it nor a highest mode need be where a member's band peaks. The other methods' modes are matched to those. Anharmonicity, which these values lack, lowers a stretch of H by about 4%, or more if it's hydrogen-bonded. Against 27 measured bands of groups on oxides and nitrides, mostly as powders or films, r²SCAN+rVV10's wavenumbers (with anharmonicity for stretches of H, and otherwise harmonic) are a median 1.5% off, or 27 cm⁻¹, with 11 too high. 25 are within 6%, and the worst is 9% off. Of 24 differences of 20 cm⁻¹ or more between like bands, 19 have the right sign, and their median error is 60%. 2 more measured bands couldn't be matched with a calculated one. 1 hadn't finished, and couldn't turn the verdict. That missed our marks, which were a median of 2.5%, nine in ten within 6%, four signs in five, and differences to 50%."], "members": [{"member": "SiH(NMe₂)₃", "note": "Here it's the mean O–H stretch of OH on Hf.", "r²SCAN+rVV10": 3854.0, "rev-vdW-DF2": 3728.0, "PBEsol": 3751.0}, {"member": "SiMe₃(NMe₂)", "note": "Here it's the mean O–H stretch of OH on Hf. Its own record lists a doubt.", "r²SCAN+rVV10": 3833.0, "rev-vdW-DF2": 3708.0, "PBEsol": 3731.0}], "agreement": {"margin": 10.0, "all methods": {"on_each_member's_sign": {"agree": 2, "disagree": 0}, "on_each_pair's_order": {"agree": 1, "disagree": 0}}, "rev-vdW-DF2 against r²SCAN+rVV10": {"on_each_member's_sign": {"agree": 2, "disagree": 0}, "on_each_pair's_order": {"agree": 1, "disagree": 0}, "mean_difference": -126.0, "mean_absolute_difference_as_percent_of_the_mean_size": 3.3, "mean_absolute_difference_in_changes_between_members_as_percent_of_their_mean_size": 4.8}, "PBEsol against r²SCAN+rVV10": {"on_each_member's_sign": {"agree": 2, "disagree": 0}, "on_each_pair's_order": {"agree": 1, "disagree": 0}, "mean_difference": -102.0, "mean_absolute_difference_as_percent_of_the_mean_size": 2.7, "mean_absolute_difference_in_changes_between_members_as_percent_of_their_mean_size": 4.8}}}, {"quantity": "the harmonic wavenumber of the highest heavy-atom stretch of O on two M, after the step, in cm⁻¹", "methods_and_checks": ["Plane-wave PAW DFT on slabs in VASP 6.6.1, with each method's force constants at its own minimum, for the atoms around the named group alone. In the quantity's name, M stands for an added group's central atom, A for one of the face's own atoms other than C, N, O or a chalcogen, and Hal for a halogen. A mean is over r²SCAN+rVV10's modes of that motion, by our code's assignment, whatever their phase or intensity, so neither it nor a highest mode need be where a member's band peaks. The other methods' modes are matched to those. Anharmonicity, which these values lack, lowers a stretch of H by about 4%, or more if it's hydrogen-bonded. Against 27 measured bands of groups on oxides and nitrides, mostly as powders or films, r²SCAN+rVV10's wavenumbers (with anharmonicity for stretches of H, and otherwise harmonic) are a median 1.5% off, or 27 cm⁻¹, with 11 too high. 25 are within 6%, and the worst is 9% off. Of 24 differences of 20 cm⁻¹ or more between like bands, 19 have the right sign, and their median error is 60%. 2 more measured bands couldn't be matched with a calculated one. 1 hadn't finished, and couldn't turn the verdict. That missed our marks, which were a median of 2.5%, nine in ten within 6%, four signs in five, and differences to 50%."], "members": [{"member": "SiH(NMe₂)₃", "note": "Here it's the highest heavy-atom stretch of O on Hf and Si.", "r²SCAN+rVV10": 937.0, "rev-vdW-DF2": 908.0, "PBEsol": 914.0}, {"member": "SiMe₃(NMe₂)", "note": "Here it's the highest heavy-atom stretch of O on Hf and Si. Its own record lists a doubt.", "r²SCAN+rVV10": 931.0, "rev-vdW-DF2": 902.0, "PBEsol": 958.0}], "agreement": {"margin": 10.0, "all methods": {"on_each_member's_sign": {"agree": 2, "disagree": 0}, "on_each_pair's_order": {"agree": 0, "disagree": 0, "too_close_to_tell": 1}}, "rev-vdW-DF2 against r²SCAN+rVV10": {"on_each_member's_sign": {"agree": 2, "disagree": 0}, "on_each_pair's_order": {"agree": 0, "disagree": 0, "too_close_to_tell": 1}, "mean_difference": -29.0, "mean_absolute_difference_as_percent_of_the_mean_size": 3.1, "mean_absolute_difference_in_changes_between_members_as_percent_of_their_mean_size": null}, "PBEsol against r²SCAN+rVV10": {"on_each_member's_sign": {"agree": 2, "disagree": 0}, "on_each_pair's_order": {"agree": 0, "disagree": 0, "too_close_to_tell": 1}, "mean_difference": 2.0, "mean_absolute_difference_as_percent_of_the_mean_size": 2.7, "mean_absolute_difference_in_changes_between_members_as_percent_of_their_mean_size": null}}}, {"quantity": "the harmonic wavenumber of the highest heavy-atom stretch of OH on M, after the step, in cm⁻¹", "methods_and_checks": ["Plane-wave PAW DFT on slabs in VASP 6.6.1, with each method's force constants at its own minimum, for the atoms around the named group alone. In the quantity's name, M stands for an added group's central atom, A for one of the face's own atoms other than C, N, O or a chalcogen, and Hal for a halogen. A mean is over r²SCAN+rVV10's modes of that motion, by our code's assignment, whatever their phase or intensity, so neither it nor a highest mode need be where a member's band peaks. The other methods' modes are matched to those. Anharmonicity, which these values lack, lowers a stretch of H by about 4%, or more if it's hydrogen-bonded. Against 27 measured bands of groups on oxides and nitrides, mostly as powders or films, r²SCAN+rVV10's wavenumbers (with anharmonicity for stretches of H, and otherwise harmonic) are a median 1.5% off, or 27 cm⁻¹, with 11 too high. 25 are within 6%, and the worst is 9% off. Of 24 differences of 20 cm⁻¹ or more between like bands, 19 have the right sign, and their median error is 60%. 2 more measured bands couldn't be matched with a calculated one. 1 hadn't finished, and couldn't turn the verdict. That missed our marks, which were a median of 2.5%, nine in ten within 6%, four signs in five, and differences to 50%."], "members": [{"member": "SiH(NMe₂)₃", "note": "Here it's the highest heavy-atom stretch of OH on Hf.", "r²SCAN+rVV10": 673.0, "rev-vdW-DF2": 655.0, "PBEsol": 662.0}, {"member": "SiMe₃(NMe₂)", "note": "Here it's the highest heavy-atom stretch of OH on Hf. Its own record lists a doubt.", "r²SCAN+rVV10": 623.0, "rev-vdW-DF2": 607.0, "PBEsol": 619.0}], "agreement": {"margin": 10.0, "all methods": {"on_each_member's_sign": {"agree": 2, "disagree": 0}, "on_each_pair's_order": {"agree": 1, "disagree": 0}}, "rev-vdW-DF2 against r²SCAN+rVV10": {"on_each_member's_sign": {"agree": 2, "disagree": 0}, "on_each_pair's_order": {"agree": 1, "disagree": 0}, "mean_difference": -17.0, "mean_absolute_difference_as_percent_of_the_mean_size": 2.6, "mean_absolute_difference_in_changes_between_members_as_percent_of_their_mean_size": 4.0}, "PBEsol against r²SCAN+rVV10": {"on_each_member's_sign": {"agree": 2, "disagree": 0}, "on_each_pair's_order": {"agree": 1, "disagree": 0}, "mean_difference": -7.5, "mean_absolute_difference_as_percent_of_the_mean_size": 1.2, "mean_absolute_difference_in_changes_between_members_as_percent_of_their_mean_size": 14.0}}}]}